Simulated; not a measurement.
{"formula": "Na5CuO2S", "space_group": "P4/mmm", "property": "infrared spectrum", "method": {"name": "r²SCAN, from the harmonic vibrations at Γ and the Born charges", "program": "dft", "known_error": "In our tests of r²SCAN on 200 measured infrared and Raman lines of 41 crystals, half of the frequencies were within 1.6% and nine in ten within 7%, soft ones worst, but no intensity was compared with a measurement."}, "notes": ["By symmetry, the optical modes are 2A1g + B1g + 3Eg, seen in Raman spectra alone; 4A2u + 5Eu, seen in infrared spectra alone; and B2u, seen in neither.", "Only a few kinds of bond are examined in naming a mode's motion, so it may also stretch others.", "The lines are at their harmonic, transverse frequencies. Stability away from Γ wasn't calculated. Intensities are areas, averaged over directions and for a mole of the formula as it's written. A relative one has the largest as 100, and is null where symmetry forbids the line. Brackets give the direction of the field that is absorbed. Only the main shares of the kinetic energy are given.", "The remaining notes are on the crystal's structure and ground state.", "r²SCAN puts Cu's and Ag's filled d levels too high, so such a compound's gap is typically 0.6 to 1.1 eV too narrow, and can close."], "structure": {"cell": {"a": 4.519, "c": 8.097}, "sites": [["Na", "1a", 0, 0, 0], ["Na", "4i", 0, 0.5, 0.2397], ["Cu", "1b", 0, 0, 0.5], ["O", "2g", 0, 0, 0.2797], ["S", "1c", 0.5, 0.5, 0]], "relaxed_in": "r²SCAN", "starting_structure": "a measured one from the Crystallography Open Database"}, "values": {"infrared_active_lines": 9, "strongest_line_cm-1": 664, "its_intensity_km_per_mol": 730, "total_intensity_km_per_mol": 2090, "highest_polar_longitudinal_frequency_cm-1": 719, "lines": [{"frequency_cm-1": 90, "symmetry": "Eg", "relative_intensity": null, "raman_active": true, "kinetic_energy": "Na 86%"}, {"frequency_cm-1": 100, "symmetry": "Eu (⊥ c)", "relative_intensity": 11, "raman_active": false, "kinetic_energy": "Na 82%, S 16%"}, {"frequency_cm-1": 118, "symmetry": "B2u", "relative_intensity": null, "raman_active": false, "kinetic_energy": "Na 100%"}, {"frequency_cm-1": 133, "symmetry": "Eu (⊥ c)", "relative_intensity": 24, "raman_active": false, "kinetic_energy": "Cu 63%, Na 34%"}, {"frequency_cm-1": 139, "symmetry": "B1g", "relative_intensity": null, "raman_active": true, "kinetic_energy": "Na 100%"}, {"frequency_cm-1": 151, "symmetry": "Eu (⊥ c)", "relative_intensity": 47, "raman_active": false, "kinetic_energy": "S 64%, Na 35%"}, {"frequency_cm-1": 176, "symmetry": "A2u (∥ c)", "relative_intensity": 13, "raman_active": false, "kinetic_energy": "Cu 39%, Na 34%"}, {"frequency_cm-1": 191, "symmetry": "A2u (∥ c)", "relative_intensity": 34, "raman_active": false, "kinetic_energy": "S 73%, Na 27%"}, {"frequency_cm-1": 194, "symmetry": "Eg", "relative_intensity": null, "raman_active": true, "kinetic_energy": "Na 68%, O 32%"}, {"frequency_cm-1": 199, "symmetry": "A1g", "relative_intensity": null, "raman_active": true, "kinetic_energy": "Na 99%"}, {"frequency_cm-1": 230, "symmetry": "Eu (⊥ c)", "relative_intensity": 0, "raman_active": false, "kinetic_energy": "Na 66%, O 22%"}, {"frequency_cm-1": 291, "symmetry": "A2u (∥ c)", "relative_intensity": 7, "raman_active": false, "kinetic_energy": "Na 91%"}, {"frequency_cm-1": 364, "symmetry": "Eg", "relative_intensity": null, "raman_active": true, "kinetic_energy": "O 54%, Na 46%"}, {"frequency_cm-1": 385, "symmetry": "Eu (⊥ c)", "relative_intensity": 50, "raman_active": false, "kinetic_energy": "O 64%, Na 35%"}, {"frequency_cm-1": 655, "symmetry": "A1g", "relative_intensity": null, "raman_active": true, "kinetic_energy": "O 99%", "motion": "stretches Cu–O symmetrically"}, {"frequency_cm-1": 664, "symmetry": "A2u (∥ c)", "relative_intensity": 100, "raman_active": false, "kinetic_energy": "O 71%, Cu 28%", "motion": "stretches Cu–O antisymmetrically"}]}, "ground_state": {"method": "r²SCAN", "program": "dft", "energy_above_hull_meV_per_atom": 0, "magnetic_order": "none"}, "notes_on_the_results": {"notes": ["The Born charges, as means over directions and each element's atoms, are 1.01 for Na, −0.08 for Cu, −1.52 for O and −1.91 for S. A line's dipole needn't follow from the mean Born charges, since their principal values run from −1.00 to 1.77 for Cu and from −2.51 to −1.03 for O."]}, "run_times": {"this_property": ["r²SCAN DFPT Γ-point phonons, permittivity and Born charges with their ground state (9 atoms, 100 k-points, further k-points of its own for the field's response): 20 s on 16 vCPUs (AMD EPYC)."]}}